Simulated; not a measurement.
{"formula": "Ta6MoPd", "space_group": "I4/mmm", "property": "Bader charges", "method": {"name": "r²SCAN, with Bader's analysis of the density", "program": "our DFT code", "known_error": "In our tests on over 100 crystals, our DFT code's and VASP's mean charges of an element differed by 0.01 e in the median, and by about 0.3 e at most, in perchlorates, where our DFT code's match a calculation with all the electrons."}, "notes": ["Sites are numbered by element in the order of the structure's list, and are given only where an element's atoms differ by 0.05 e or more.", "A Bader charge is not an oxidation state: in a salt it's usually smaller, and in an alloy it also counts how the atoms share the space.", "Our own script averages the atoms' charges, and gives any maximum of the density on a bond between two like atoms of a non-metal or metalloid to those atoms.", "Electrons between the atoms, as in an electride, count as an atom's unless the density has a maximum there.", "The values leave out spin–orbit coupling."], "values": {"mean_charges_e": {"Ta": 0.31, "Mo": -0.6, "Pd": -1.25}, "charges_of_unlike_sites_e": {"Ta1": 0.06, "Ta2": 0.43}, "mean_basin_volumes_Å3": {"Ta": 16.8, "Mo": 18.4, "Pd": 18.8}}, "structure": {"cell": {"a": 4.555, "c": 13.317}, "sites": [["Ta", "4e", 0, 0, 0.248], ["Ta", "8g", 0, 0.5, 0.1221], ["Mo", "2a", 0, 0, 0], ["Pd", "2b", 0, 0, 0.5]], "relaxed_in": "r²SCAN", "starting_structure": "a calculated one from the Alexandria database"}, "ground_state": {"method": "r²SCAN", "program": "our DFT code", "energy_above_hull_meV_per_atom": 26, "magnetic_order": "none"}, "run_times": {"this_property": ["Our DFT code, r²SCAN single point with Bader charges (8 atoms, 800 k-points): 56 s on 4 vCPUs (AMD EPYC)."]}}